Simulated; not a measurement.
{"material": "monolayer HfS₂ on TaS₂", "family": "contacts to monolayer semiconductors", "design": {"channel": "HfS2", "contact": "TaS2", "face": null}, "system": "monolayer HfS₂ on TaS₂", "channel": "HfS₂", "contact": "TaS₂", "contact_structure": "2H", "contact_face": "(0001)", "method": "One unstrained sheet on a slab of the contact, relaxed in r²SCAN+rVV10 by our DFT code, with 0.1 eV of Gaussian smearing, from a structure that the learned potential PET-MAD had chosen and relaxed. The free sheet's HSE06 band edges, with spin–orbit shifts from r²SCAN in VASP, are placed by the electrostatic potential at the sheet's innermost atoms. The values are the cells' weighted mean.", "check_against_measurements": {"summary": "Against published spectra of 18 monolayers on clean conductors (such as those of Bruix et al.), hole barriers were 0.20 eV off (root mean square, and 0.64 at worst), and the change from one channel to another 0.13 eV off, while three monolayer transistors' electron barriers (Xing et al. and Liu et al.) were 0.16 to 0.63 eV under the calculated ones. The change from one contact to another is much less sure: in those spectra it was 0.23 eV off, no better than predicting no change (0.20), and in devices, mostly of thicker flakes that were calculated as one sheet, it was 0.34 eV off against 0.42, a gain that rests on one laboratory's series, with only 5 of 14 large calculated changes measured at half their size or more. One more measured contact gave no result, as its relaxation didn't settle. A later comparison, with one spectrum each of MoSSe, WSSe, PtTe₂, phosphorene, arsenene and PbI₂ (such as that of Sakano et al.), was worse: their hole barriers were 0.38 eV off (0.73 for phosphorene), and a change of channel 0.41 eV, against 0.73 for predicting none. Beyond those, only the dichalcogenides of Mo and W, PtSe₂, InSe and GaSe were compared. The other properties, the metallic compounds and most of the other contacts weren't.", "properties": {"electron barrier": {"bar": "missed, with an error of 0.23 eV in a change of contact in spectra, against 0.20 for predicting no change, though it met the bar in devices and, over all the spectra, for a change of channel", "least_change_taken_as_resolved": "0.45 eV"}, "hole barrier": {"bar": "missed, with an error of 0.23 eV in a change of contact in spectra, against 0.20 for predicting no change, though it met the bar in devices and, over all the spectra, for a change of channel", "least_change_taken_as_resolved": "0.45 eV"}}, "failed": {"a barrier's change between two contacts, against spectra": "an error in a change of 0.23 eV, against a bar of 0.40 and 0.20 for predicting no change, though it beat that against devices"}}, "limits": "This is an ideal, clean and static contact to an undoped sheet, unlike a metal that is evaporated straight onto one. The free sheet's edges are moved rigidly, which leaves out the contact's screening of the gap and the mixing of their states. Barriers read from transistors can be far lower. Only pure Fe, Co and Ni have spin, and no charge density wave is looked for, though a contact's free top layer can relax into one. The sheet can shift one thin slab's work function by up to about 0.3 eV.", "definitions": "The electron barrier is the sheet's conduction edge less the Fermi level, and the hole barrier the Fermi level less its valence edge. The spacing is between the two facing planes of atoms. The work of separation parts the two without letting either relax.", "free_sheet": {"structure": "1T", "lattice_A": [3.633, 3.633], "ionisation_energy_eV": 6.946, "electron_affinity_eV": 4.893}, "values": {"electron_barrier_eV": 1.178, "hole_barrier_eV": 0.875, "work_function_of_slab_underside_eV": 6.135, "vacuum_level_change_on_adding_sheet_eV": -0.069, "rigid_work_of_separation_J_per_m2": 0.254, "spacing_between_outer_planes_A": 3.296}, "cells": [{"contact_thickness": "2 layers", "contact_strains": [0.0033, 0.0033], "area_A2": 182.91, "weight": 1, "values": {"electron_barrier_eV": 1.178, "hole_barrier_eV": 0.875, "work_function_of_slab_underside_eV": 6.135, "vacuum_level_change_on_adding_sheet_eV": -0.069, "rigid_work_of_separation_J_per_m2": 0.254, "spacing_between_outer_planes_A": 3.296}, "largest_force_eV_per_A": 0.018, "structure_from_learned_potential": {"cell_A": [[14.533, 0.0, 0.0], [-7.266, 12.586, 0.0], [0.0, 0.0, 29.519]], "symbols": ["Hf", "S", "S", "Hf", "S", "S", "Hf", "S", "S", "Hf", "S", "S", "Hf", "S", "S", "Hf", "S", "S", "Hf", "S", "S", "Hf", "S", "S", "Hf", "S", "S", "Hf", "S", "S", "Hf", "S", "S", "Hf", "S", "S", "Hf", "S", "S", "Hf", "S", "S", "Hf", "S", "S", "Hf", "S", "S", "S", "S", "S", "S", "S", "S", "S", "S", "S", "S", "S", "S", "S", "S", "S", "S", "S", "S", "S", "Ta", "Ta", "Ta", "Ta", "Ta", "Ta", "Ta", "Ta", "Ta", "Ta", "Ta", "Ta", "Ta", "Ta", "Ta", "Ta", "Ta", "Ta", "Ta", "S", "S", "S", "S", "S", "S", "S", "S", "S", "S", "S", "S", "S", "S", "S", "S", "S", "S", "S", "S", "S", "S", "S", "S", "S", "S", "S", "S", "S", "S", "S", "S", "S", "S", "S", "S", "S", "S", "Ta", "Ta", "Ta", "Ta", "Ta", "Ta", "Ta", "Ta", "Ta", "Ta", "Ta", "Ta", "Ta", "Ta", "Ta", "Ta", "Ta", "Ta", "Ta", "S", "S", "S", "S", "S", "S", "S", "S", "S", "S", "S", "S", "S", "S", "S", "S", "S", "S", "S"], "positions_A": [[-0.402, 1.572, 21.07], [-0.404, 3.67, 22.507], [1.417, 2.624, 19.642], [-2.218, 4.717, 21.068], [-2.216, 6.813, 22.514], [-0.395, 5.764, 19.644], [-4.034, 7.865, 21.091], [-4.028, 9.97, 22.515], [-2.222, 8.907, 19.643], [-5.849, 11.01, 21.083], [-5.855, 13.114, 22.513], [-4.035, 12.07, 19.649], [3.231, 1.573, 21.085], [3.231, 3.674, 22.519], [5.047, 2.62, 19.645], [1.416, 4.718, 21.08], [1.417, 6.819, 22.512], [3.238, 5.769, 19.645], [-0.405, 7.863, 21.079], [-0.406, 9.967, 22.51], [1.409, 8.919, 19.656], [-2.217, 11.012, 21.067], [-2.215, 13.109, 22.511], [-0.398, 12.062, 19.634], [6.863, 1.571, 21.075], [6.865, 3.671, 22.514], [8.687, 2.624, 19.656], [5.048, 4.719, 21.084], [5.05, 6.824, 22.51], [6.859, 5.764, 19.645], [3.232, 7.866, 21.075], [3.231, 9.965, 22.515], [5.047, 8.918, 19.636], [1.414, 11.014, 21.082], [1.416, 13.113, 22.513], [3.233, 12.06, 19.642], [10.501, 1.571, 21.08], [10.504, 3.675, 22.51], [12.315, 2.62, 19.633], [8.681, 4.722, 21.08], [8.676, 6.821, 22.514], [10.494, 5.777, 19.645], [6.864, 7.866, 21.067], [6.866, 9.959, 22.512], [8.693, 8.915, 19.646], [5.047, 11.009, 21.084], [5.051, 13.114, 22.512], [6.864, 12.05, 19.654], [-4.349, 11.24, 16.33], [-3.963, 7.935, 16.339], [-1.279, 9.929, 16.338], [1.392, 11.911, 16.34], [-0.907, 6.619, 16.328], [1.782, 8.592, 16.324], [4.454, 10.588, 16.338], [-0.517, 3.302, 16.335], [2.15, 5.283, 16.328], [4.835, 7.268, 16.337], [7.502, 9.264, 16.335], [-0.133, -0.001, 16.322], [2.544, 1.973, 16.329], [5.216, 3.969, 16.33], [7.902, 5.951, 16.331], [5.596, 0.652, 16.342], [8.267, 2.639, 16.322], [10.957, 4.616, 16.334], [11.336, 1.312, 16.337], [-3.197, 9.7, 14.787], [-2.819, 6.392, 14.784], [-0.14, 8.382, 14.781], [2.541, 10.37, 14.786], [0.24, 5.067, 14.78], [2.925, 7.049, 14.779], [5.594, 9.039, 14.786], [0.629, 1.762, 14.776], [3.303, 3.741, 14.779], [5.982, 5.731, 14.781], [8.658, 7.719, 14.785], [-6.26, 11.026, 14.781], [3.688, 0.428, 14.784], [6.354, 2.415, 14.78], [9.044, 4.406, 14.78], [-0.521, 11.694, 14.788], [9.423, 1.088, 14.785], [12.102, 3.077, 14.783], [5.212, 12.354, 14.783], [-4.342, 11.247, 13.231], [-3.96, 7.938, 13.231], [-1.283, 9.927, 13.232], [1.394, 11.912, 13.234], [-0.902, 6.614, 13.229], [1.779, 8.602, 13.229], [4.453, 10.586, 13.232], [-0.519, 3.302, 13.226], [2.159, 5.287, 13.226], [4.839, 7.274, 13.228], [7.511, 9.261, 13.231], [-0.136, -0.012, 13.227], [2.545, 1.973, 13.226], [5.22, 3.964, 13.226], [7.898, 5.952, 13.229], [5.6, 0.648, 13.231], [8.278, 2.636, 13.23], [10.957, 4.624, 13.229], [11.337, 1.312, 13.231], [-2.295, 11.482, 10.104], [-1.912, 8.17, 10.104], [0.765, 10.157, 10.104], [3.442, 12.144, 10.104], [1.147, 6.845, 10.104], [3.824, 8.832, 10.104], [6.502, 10.82, 10.104], [1.53, 3.533, 10.104], [4.207, 5.52, 10.104], [6.884, 7.507, 10.104], [-4.972, 9.495, 10.104], [1.912, 0.221, 10.104], [4.589, 2.208, 10.104], [7.266, 4.195, 10.104], [9.944, 6.182, 10.104], [7.649, 0.883, 10.104], [10.326, 2.87, 10.104], [-1.53, 4.858, 10.104], [13.386, 1.546, 10.104], [-3.06, 9.715, 8.558], [-2.677, 6.403, 8.558], [0.0, 8.391, 8.558], [2.677, 10.378, 8.558], [0.382, 5.078, 8.558], [3.06, 7.066, 8.558], [5.737, 9.053, 8.558], [0.765, 1.766, 8.558], [3.442, 3.754, 8.558], [6.119, 5.741, 8.558], [8.796, 7.728, 8.558], [-6.119, 11.04, 8.558], [3.824, 0.442, 8.558], [6.502, 2.429, 8.558], [9.179, 4.416, 8.558], [-0.382, 11.703, 8.558], [9.561, 1.104, 8.558], [12.238, 3.091, 8.558], [5.354, 12.365, 8.558], [-2.295, 11.482, 7.0], [-1.912, 8.17, 7.0], [0.765, 10.157, 7.0], [3.442, 12.144, 7.0], [1.147, 6.845, 7.0], [3.824, 8.832, 7.0], [6.502, 10.82, 7.0], [1.53, 3.533, 7.0], [4.207, 5.52, 7.0], [6.884, 7.507, 7.0], [-4.972, 9.495, 7.0], [1.912, 0.221, 7.0], [4.589, 2.208, 7.0], [7.266, 4.195, 7.0], [9.944, 6.182, 7.0], [7.649, 0.883, 7.0], [10.326, 2.87, 7.0], [-1.53, 4.858, 7.0], [13.386, 1.546, 7.0]]}, "structure_after_dft": {"cell_A": [[14.533, 0.0, 0.0], [-7.266, 12.586, 0.0], [0.0, 0.0, 29.519]], "symbols": ["Hf", "S", "S", "Hf", "S", "S", "Hf", "S", "S", "Hf", "S", "S", "Hf", "S", "S", "Hf", "S", "S", "Hf", "S", "S", "Hf", "S", "S", "Hf", "S", "S", "Hf", "S", "S", "Hf", "S", "S", "Hf", "S", "S", "Hf", "S", "S", "Hf", "S", "S", "Hf", "S", "S", "Hf", "S", "S", "S", "S", "S", "S", "S", "S", "S", "S", "S", "S", "S", "S", "S", "S", "S", "S", "S", "S", "S", "Ta", "Ta", "Ta", "Ta", "Ta", "Ta", "Ta", "Ta", "Ta", "Ta", "Ta", "Ta", "Ta", "Ta", "Ta", "Ta", "Ta", "Ta", "Ta", "S", "S", "S", "S", "S", "S", "S", "S", "S", "S", "S", "S", "S", "S", "S", "S", "S", "S", "S", "S", "S", "S", "S", "S", "S", "S", "S", "S", "S", "S", "S", "S", "S", "S", "S", "S", "S", "S", "Ta", "Ta", "Ta", "Ta", "Ta", "Ta", "Ta", "Ta", "Ta", "Ta", "Ta", "Ta", "Ta", "Ta", "Ta", "Ta", "Ta", "Ta", "Ta", "S", "S", "S", "S", "S", "S", "S", "S", "S", "S", "S", "S", "S", "S", "S", "S", "S", "S", "S"], "positions_A": [[-0.401, 1.577, 21.014], [-0.402, 3.671, 22.455], [1.414, 2.627, 19.579], [-2.217, 4.722, 21.015], [-2.216, 6.818, 22.456], [-0.397, 5.766, 19.585], [-4.033, 7.869, 21.025], [-4.031, 9.968, 22.456], [-2.219, 8.914, 19.579], [-5.85, 11.015, 21.02], [-5.853, 13.115, 22.454], [-4.034, 12.07, 19.586], [3.233, 1.576, 21.022], [3.233, 3.673, 22.457], [5.047, 2.621, 19.579], [1.416, 4.721, 21.02], [1.418, 6.82, 22.454], [3.238, 5.773, 19.584], [-0.401, 7.869, 21.019], [-0.403, 9.968, 22.453], [1.412, 8.919, 19.588], [-2.216, 11.016, 21.013], [-2.214, 13.112, 22.454], [-0.4, 12.062, 19.573], [6.866, 1.574, 21.015], [6.865, 3.672, 22.454], [8.686, 2.625, 19.59], [5.05, 4.722, 21.02], [5.051, 6.822, 22.455], [6.861, 5.769, 19.58], [3.234, 7.869, 21.017], [3.233, 9.968, 22.454], [5.05, 8.918, 19.576], [1.416, 11.016, 21.016], [1.416, 13.11, 22.452], [3.235, 12.064, 19.574], [10.5, 1.576, 21.017], [10.502, 3.674, 22.453], [12.316, 2.628, 19.574], [8.682, 4.723, 21.018], [8.68, 6.819, 22.456], [10.496, 5.776, 19.581], [6.866, 7.868, 21.014], [6.866, 9.962, 22.454], [8.69, 8.917, 19.583], [5.049, 11.015, 21.019], [5.048, 13.115, 22.454], [6.864, 12.058, 19.587], [-4.187, 11.277, 16.26], [-3.823, 7.948, 16.339], [-1.155, 9.96, 16.292], [1.514, 11.916, 16.306], [-0.754, 6.606, 16.265], [1.906, 8.608, 16.233], [4.608, 10.591, 16.31], [-0.394, 3.31, 16.316], [2.288, 5.307, 16.283], [4.98, 7.298, 16.314], [7.634, 9.256, 16.285], [0.015, -0.007, 16.235], [2.675, 1.981, 16.294], [5.367, 3.979, 16.294], [8.013, 5.969, 16.271], [5.749, 0.652, 16.309], [8.42, 2.661, 16.227], [11.119, 4.63, 16.289], [11.477, 1.341, 16.307], [-3.08, 9.652, 14.736], [-2.718, 6.452, 14.737], [-0.066, 8.397, 14.729], [2.715, 10.447, 14.736], [0.405, 5.023, 14.733], [3.109, 7.046, 14.731], [5.728, 9.052, 14.736], [0.764, 1.814, 14.734], [3.45, 3.749, 14.739], [6.067, 5.746, 14.736], [8.864, 7.737, 14.736], [-6.088, 10.979, 14.727], [3.858, 0.498, 14.733], [6.457, 2.409, 14.731], [9.219, 4.479, 14.729], [-0.377, 11.707, 14.737], [9.612, 1.039, 14.733], [12.25, 3.087, 14.737], [5.281, 12.356, 14.736], [-4.183, 11.282, 13.201], [-3.822, 7.947, 13.144], [-1.159, 9.961, 13.184], [1.515, 11.915, 13.173], [-0.755, 6.599, 13.2], [1.904, 8.613, 13.222], [4.607, 10.589, 13.172], [-0.396, 3.308, 13.165], [2.295, 5.306, 13.187], [4.983, 7.301, 13.165], [7.637, 9.249, 13.184], [0.008, -0.008, 13.222], [2.672, 1.986, 13.184], [5.362, 3.976, 13.183], [8.007, 5.97, 13.199], [5.751, 0.649, 13.168], [8.422, 2.658, 13.224], [11.121, 4.635, 13.185], [11.48, 1.343, 13.172], [-2.295, 11.482, 10.204], [-1.912, 8.17, 10.204], [0.765, 10.157, 10.204], [3.442, 12.144, 10.204], [1.147, 6.845, 10.204], [3.824, 8.832, 10.204], [6.502, 10.82, 10.204], [1.53, 3.533, 10.204], [4.207, 5.52, 10.204], [6.884, 7.507, 10.204], [-4.972, 9.495, 10.204], [1.912, 0.221, 10.204], [4.589, 2.208, 10.204], [7.266, 4.195, 10.204], [9.944, 6.182, 10.204], [7.649, 0.883, 10.204], [10.326, 2.87, 10.204], [-1.53, 4.858, 10.204], [13.386, 1.546, 10.204], [-3.06, 9.715, 8.658], [-2.677, 6.403, 8.658], [0.0, 8.391, 8.658], [2.677, 10.378, 8.658], [0.382, 5.078, 8.658], [3.06, 7.066, 8.658], [5.737, 9.053, 8.658], [0.765, 1.766, 8.658], [3.442, 3.754, 8.658], [6.119, 5.741, 8.658], [8.796, 7.728, 8.658], [-6.119, 11.04, 8.658], [3.824, 0.442, 8.658], [6.502, 2.429, 8.658], [9.179, 4.416, 8.658], [-0.382, 11.703, 8.658], [9.561, 1.104, 8.658], [12.238, 3.091, 8.658], [5.354, 12.365, 8.658], [-2.295, 11.482, 7.104], [-1.912, 8.17, 7.104], [0.765, 10.157, 7.104], [3.442, 12.144, 7.104], [1.147, 6.845, 7.104], [3.824, 8.832, 7.104], [6.502, 10.82, 7.104], [1.53, 3.533, 7.104], [4.207, 5.52, 7.104], [6.884, 7.507, 7.104], [-4.972, 9.495, 7.104], [1.912, 0.221, 7.104], [4.589, 2.208, 7.104], [7.266, 4.195, 7.104], [9.944, 6.182, 7.104], [7.649, 0.883, 7.104], [10.326, 2.87, 7.104], [-1.53, 4.858, 7.104], [13.386, 1.546, 7.104]]}}], "notes_on_the_results": {"notes": ["the contact's top layer has distorted, by up to 0.08 Å, as in a charge density wave that fits this cell or by the sheet's pull, while the slab's bottom was held flat, so the barriers and the step in the vacuum level include any change that this makes in the contact"]}, "run_times": ["starting structure from the learned potential PET-MAD (162 atoms): 52 s on 16 vCPUs (AMD EPYC).", "r²SCAN+rVV10 relaxation in our DFT code (162 atoms): 4,320 s on 60 vCPUs (Intel Xeon).", "r²SCAN+rVV10 single point in our DFT code (162 atoms): 283 s on 60 vCPUs (Intel Xeon).", "r²SCAN+rVV10 single points on the whole and its two parts in our DFT code (162 atoms): 868 s on 60 vCPUs (Intel Xeon)."]}